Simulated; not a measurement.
{"title": "SiH₂(g) + CH₃* → CH₂(SiH₃)*, at a surface C atom on otherwise H-covered 4H-SiC(000-1)", "sort": "insertion in a surface bond", "process": "epitaxy on 4H-SiC from the vapour, or its doping, pretreatment or contamination", "equation": "SiH₂(g) + CH₃* → CH₂(SiH₃)*", "surface": "H-covered 4H-SiC(000-1): the face that ends in C. Each dangling bond bears H, except at the reacting site. The site is two neighbouring top atoms (C and C), of which the first bears CH₃ and the second H. The step takes place at the first of those two atoms. In the equation, * marks a group on the surface.", "molecules": ["silylene"], "series": [{"series": "insertion in a surface bond, as the face changes (reaction: SiH₂(g) + CH₃* → CH₂(SiH₃)*; crystal: 4H-SiC; cover of the other sites: H; other atom's group: H)", "what_changes": "the face", "here": "(000-1), at a surface C atom"}, {"series": "insertion in a surface bond, as the reaction changes (crystal: 4H-SiC; face: (000-1); cover of the other sites: H; other atom's group: H; at a surface C atom)", "what_changes": "the reaction", "here": "SiH₂(g) + CH₃* → CH₂(SiH₃)*"}], "method": {"slab": "The slab has 8 atomic layers, and was built at the bulk's r²SCAN+rVV10 lattice constants. Its lowest two layers are held, as is the underside's ending of H. The top's reconstruction and cover were chosen, and weren't tested against others. For this record DFT relaxed all but the 36 held atoms of the slab's 123 (Si₄₈C₄₉H₂₆), in a periodic cell of 10.65 by 10.65 Å at 120° (0.98 nm²) that is 27.5 Å high.", "dft": "Plane-wave PAW DFT in our DFT code, with a cutoff of 510 eV (around which the plane waves fade out), a 2×2 mesh of k-points shifted from Γ by 0.5 and 0.5 of a step, Gaussian smearing of 0.02 eV and a dipole correction. Each gas is one molecule in a box, at the same cutoff. Structures were converged on r²SCAN+rVV10's own forces, to 0.03 eV/Å unless a doubt says otherwise, by our optimiser, in which a learned potential only chooses the next point. Each energy is then a single point with a search for lower electronic states, magnetic ones included. The values in HSE06-D3(BJ), rev-vdW-DF2, RPBE and ωB97M-V are such single points on r²SCAN+rVV10's structures, and not those methods' own minima or saddles. RPBE has no dispersion term, so can put a state that dispersion binds, as it does a large adsorbed molecule, far too high.", "search": "Paths were searched with the potential PET-MAD (PET-MAD-S 1.6, learned from r²SCAN without spin), with D3(BJ) added. From 3 choices of reacting atoms it relaxed 112 poses with the bonds half made, tried to climb from 16 of them to saddles, and drove the bonds from 10 other starts, and found 4 paths, repeats included. 2 of the lowest paths were then tried in DFT. The record gives one that runs downhill from the gas if there is one, and otherwise the lowest, preferring those without side reactions. Each saddle has a negative curvature in DFT, and was followed down on both sides. A lower path, or another reaction altogether, may exist. Any barrier between the gas and the path's start wasn't searched for in DFT.", "clusters": "A value “on a cluster” is the slab's in ωB97M-V, plus the named method's less ωB97M-V's on C2H8Si, which is cut from each structure around the reacting atoms, with H on its 3 cut bonds. A gas is its own cluster. Those runs are our DFT code's, all-electron and scalar-relativistic, with the functionals in x2c-TZVPPall with added diffuse functions, and with no counterpoise correction. CCSD(T) is on restricted Hartree–Fock orbitals, with a frozen core and frozen natural orbitals, in x2c-TZVPPall, and MP2 adds the step to x2c-QZVPPall with diffuse functions, without extrapolating. Whatever the cluster leaves out, such as most of a molecule's binding by dispersion, stays the hybrid's. As a test of the cut, the change from r²SCAN+rVV10 to ωB97M-V in the barrier differs by 0.01 eV between cluster and slab, or 1% of that value.", "zero_point_terms": "They are harmonic, from the vibrations of 8 atoms at and around the reacting bonds, with all the others held. Each is for r²SCAN+rVV10's own states, and needn't suit a method whose value is between others.", "warnings": "The optimiser's points go through the program's interface for dynamics, which can warn of a trajectory's energy whenever the search jumps to an unrelated structure. A real change of electronic state at a given structure shows against its single point, and is then listed as a doubt."}, "known_errors": ["This sort of step hasn't been checked against measurements. Where 17 of our saddles' energies from the gas were set against experiments, mostly for small molecules on silicon and metals, r²SCAN+rVV10 was off by 0.38 eV on average (70% of their mean size), and too low in 16. On the same structures the error was 0.30 eV (55%) in rev-vdW-DF2, 0.28 eV (51%) in RPBE.", "In 94 random steps of this kind, a second search with two to four times the tries found a path more than 0.1 eV lower, or one with no barrier, in 6, where barriers averaged 1.0 eV. Six slower ones hadn't ended, and neither search can find a mechanism that wasn't among its routes.", "On our structures, mostly of non-metals, VASP's single points repeated 133 of r²SCAN+rVV10's barriers to 0.008 eV on average (1% of their mean size), and 159 reaction energies to 0.012 eV (1%). A finer k-mesh moved such values by under 0.01 eV on average (under 1%), and by 0.17 eV at most.", "Energies are electronic ones, extrapolated to no smearing, with no zero-point, thermal or entropy terms and no spin–orbit coupling. They hold for this slab and coverage, and the slab's size wasn't varied for this case."], "doubts": ["Some of these results are doubtful; see the notes after them."], "reacting_bonds": {"site_and_mechanism": "the Si atom enters the C–H bond", "bonds_to_form": ["Si124–C120", "Si124–H123"], "bonds_to_break": ["C120–H123"]}, "outcome": "One saddle was found on the path.", "values": [{"quantity": "barrier", "definition": "The energy of the saddle less that of the path's start.", "eV": {"r²SCAN+rVV10": 0.75, "CCSD(T) on a cluster": 0.93, "HSE06-D3(BJ)": 0.88, "rev-vdW-DF2": 0.75, "RPBE": 0.84, "ωB97M-V": 1.09}, "agreement": "The slab's 4 methods with dispersion span 0.34 eV, or 45% of r²SCAN+rVV10's value.", "zero_point_term_to_add_eV": {"r²SCAN+rVV10": -0.06}}, {"quantity": "saddle's energy from the gas", "definition": "The energy of the saddle less that of the reactants apart. It's negative where the saddle lies below the gas's level.", "eV": {"r²SCAN+rVV10": 0.21, "CCSD(T) on a cluster": 0.59, "HSE06-D3(BJ)": 0.28, "rev-vdW-DF2": 0.26, "RPBE": 0.69, "ωB97M-V": 0.71}, "agreement": "The slab's 4 methods with dispersion agree on the sign, and span 0.50 eV, or 238% of r²SCAN+rVV10's value. RPBE, without dispersion, has the same sign as r²SCAN+rVV10.", "zero_point_term_to_add_eV": {"r²SCAN+rVV10": 0.01}}, {"quantity": "reverse barrier", "definition": "The energy of the saddle less that of the path's end.", "eV": {"r²SCAN+rVV10": 2.66, "CCSD(T) on a cluster": 2.84, "HSE06-D3(BJ)": 2.76, "rev-vdW-DF2": 2.48, "RPBE": 2.49, "ωB97M-V": 2.95}, "agreement": "The slab's 4 methods with dispersion span 0.47 eV, or 18% of r²SCAN+rVV10's value.", "zero_point_term_to_add_eV": {"r²SCAN+rVV10": -0.08}}, {"quantity": "adsorption energy", "definition": "The energy of the path's start less that of the reactants apart. It's negative where the gas binds, before it reacts. Only places near the reacting sites were searched.", "eV": {"r²SCAN+rVV10": -0.54, "CCSD(T) on a cluster": -0.34, "HSE06-D3(BJ)": -0.6, "rev-vdW-DF2": -0.49, "RPBE": -0.16, "ωB97M-V": -0.38}, "agreement": "The slab's 4 methods with dispersion agree on the sign, and span 0.22 eV, or 41% of r²SCAN+rVV10's value. RPBE, without dispersion, has the same sign as r²SCAN+rVV10.", "zero_point_term_to_add_eV": {"r²SCAN+rVV10": 0.07}}, {"quantity": "reaction energy", "definition": "The energy of the path's end less that of the reactants apart. It's negative where the step releases energy. The product is the minimum in which this path ends, and may not be the lowest.", "eV": {"r²SCAN+rVV10": -2.45, "CCSD(T) on a cluster": -2.25, "HSE06-D3(BJ)": -2.48, "rev-vdW-DF2": -2.22, "RPBE": -1.81, "ωB97M-V": -2.24}, "agreement": "The slab's 4 methods with dispersion agree on the sign, and span 0.26 eV, or 11% of r²SCAN+rVV10's value. RPBE, without dispersion, has the same sign as r²SCAN+rVV10.", "zero_point_term_to_add_eV": {"r²SCAN+rVV10": 0.09}}], "rate_constants": {"about": "log₁₀ of rates in s⁻¹ over one saddle at one site, by harmonic transition-state theory. Each takes its method's energies, and r²SCAN+rVV10's quantum vibrations of the atoms that the zero-point terms cover, with those under 50 cm⁻¹ raised to that. The spread is that of the methods with dispersion. It isn't the whole error, since tunnelling, other paths, anharmonic motion and the other atoms' entropy are left out. None is given where a barrier is too low for the theory, or from a molecule that the method binds by under 3kT. They haven't been checked against measurements, and aren't rates of growth or etching.", "tables": [{"of": "From the gas over the saddle. It's for a free site and an ideal gas at 1 Torr, and holds while adsorbed molecules mostly desorb again. None is given where they would mostly fill the site.", "rates": [{"celsius": 1100, "log10_per_second": {"r²SCAN+rVV10": 1.8, "CCSD(T) on a cluster": 0.4, "HSE06-D3(BJ)": 1.5, "rev-vdW-DF2": 1.6, "RPBE": 0.0, "ωB97M-V": -0.1}, "spread_in_decades": 1.9}, {"celsius": 1350, "log10_per_second": {"r²SCAN+rVV10": 2.0, "CCSD(T) on a cluster": 0.8, "HSE06-D3(BJ)": 1.8, "rev-vdW-DF2": 1.8, "RPBE": 0.5, "ωB97M-V": 0.4}, "spread_in_decades": 1.6}, {"celsius": 1600, "log10_per_second": {"r²SCAN+rVV10": 2.2, "CCSD(T) on a cluster": 1.2, "HSE06-D3(BJ)": 2.0, "rev-vdW-DF2": 2.0, "RPBE": 0.9, "ωB97M-V": 0.8}, "spread_in_decades": 1.4}]}, {"of": "From the path's start over the saddle. The molecule can desorb instead, so this doesn't rank gases by how readily they react.", "rates": [{"celsius": 1100, "log10_per_second": {"r²SCAN+rVV10": 10.0, "CCSD(T) on a cluster": null, "HSE06-D3(BJ)": 9.5, "rev-vdW-DF2": 10.0, "RPBE": null, "ωB97M-V": null}}, {"celsius": 1350, "log10_per_second": {"r²SCAN+rVV10": 10.4, "CCSD(T) on a cluster": null, "HSE06-D3(BJ)": 10.0, "rev-vdW-DF2": 10.4, "RPBE": null, "ωB97M-V": null}}, {"celsius": 1600, "log10_per_second": {"r²SCAN+rVV10": null, "CCSD(T) on a cluster": null, "HSE06-D3(BJ)": 10.3, "rev-vdW-DF2": null, "RPBE": null, "ωB97M-V": null}}]}, {"of": "Backwards from the path's end over the saddle.", "rates": [{"celsius": 1100, "log10_per_second": {"r²SCAN+rVV10": 4.2, "CCSD(T) on a cluster": 3.6, "HSE06-D3(BJ)": 3.8, "rev-vdW-DF2": 4.9, "RPBE": 4.8, "ωB97M-V": 3.1}, "spread_in_decades": 1.8}, {"celsius": 1350, "log10_per_second": {"r²SCAN+rVV10": 5.7, "CCSD(T) on a cluster": 5.2, "HSE06-D3(BJ)": 5.4, "rev-vdW-DF2": 6.3, "RPBE": 6.2, "ωB97M-V": 4.8}, "spread_in_decades": 1.5}, {"celsius": 1600, "log10_per_second": {"r²SCAN+rVV10": 6.8, "CCSD(T) on a cluster": 6.3, "HSE06-D3(BJ)": 6.5, "rev-vdW-DF2": 7.3, "RPBE": 7.3, "ωB97M-V": 6.0}, "spread_in_decades": 1.3}]}]}, "states": {"about": "All of these are r²SCAN+rVV10's, unless a key names another method. An atom's number is its place in the cell, and a bonded neighbour is any atom within about 1.3 times the sum of the covalent radii, which at a saddle can be a mere contact. Energies count from the surface before the step, with any arriving gas far away. An imaginary wavenumber is from DFT's curvature along a direction that the optimiser's model gave, so its size is a lower limit. Stiff vibrations are the harmonic ones above 1300 cm⁻¹, of the atoms around the reacting bonds alone. A slab's gap and edges are those of the whole thin slab at its k-points, surface states and underside included, so they aren't the material's own. Those points omit Γ, so they can overstate even the slab's gap, and serve only to compare states. Where a molecule has no bound empty level, its LUMO is a state of its box. The dipole is the whole cell's, and is positive where its positive end is on top.", "in_order": [{"state": "the surface before the step", "is": "a minimum", "lengths_Å": {"C120–H123": 1.1}, "stiff_vibrations_per_cm": [1387, 1492, 1494, 2984, 3041, 3044], "bonded_neighbours_Å": {"C120": "H121 1.10, H123 1.10, H122 1.10, C6 1.55", "H123": "C120 1.10"}, "bader_charges_e": {"C120": 0.03, "H123": -0.02}, "gap_eV": {"r²SCAN+rVV10": 3.22, "HSE06-D3(BJ)": 3.8}, "band_edges_from_the_vacuum_eV": {"r²SCAN+rVV10": {"highest_filled": -4.22, "lowest_empty": -1.0}, "HSE06-D3(BJ)": {"highest_filled": -4.6, "lowest_empty": -0.8}}, "dipole_e_Å": 1.09}, {"state": "the arriving gas", "is": "a molecule of SiH₂", "stiff_vibrations_per_cm": [2040, 2044], "bonded_neighbours_Å": {"Si124": "H126 1.52, H125 1.52"}, "bader_charges_e": {"Si124": 1.38}, "homo_lumo_gap_eV": {"r²SCAN+rVV10": 2.58, "HSE06-D3(BJ)": 3.01}}, {"state": "the path's start", "is": "a minimum", "energy_eV": -0.54, "lengths_Å": {"Si124–C120": 2.78, "Si124–H123": 1.86, "C120–H123": 1.15}, "stiff_vibrations_per_cm": [1313, 1434, 1465, 2020, 2044, 2352, 3043, 3099], "bonded_neighbours_Å": {"C120": "H121 1.09, H122 1.09, H123 1.15, C6 1.53", "H123": "C120 1.15, Si124 1.86", "Si124": "H126 1.52, H125 1.52, H123 1.86"}, "bader_charges_e": {"C120": 0.01, "H123": -0.14, "Si124": 1.36, "sum over the atoms from the gas": -0.03}, "gap_eV": {"r²SCAN+rVV10": 2.09, "HSE06-D3(BJ)": 2.76}, "dipole_e_Å": 0.77}, {"state": "the saddle", "is": "a saddle", "energy_eV": 0.21, "lengths_Å": {"Si124–C120": 2.37, "Si124–H123": 1.49, "C120–H123": 1.71}, "angles_deg": {"H123–C120–Si124": 39, "C120–H123–Si124": 95}, "imaginary_wavenumber_per_cm": 983, "stiff_vibrations_per_cm": [1452, 2169, 2199, 2238, 3055, 3126], "bonded_neighbours_Å": {"C120": "H121 1.09, H122 1.09, C6 1.51, Si124 2.37", "H123": "Si124 1.49", "Si124": "H126 1.49, H125 1.49, H123 1.49, C120 2.37"}, "bader_charges_e": {"C120": -0.17, "H123": -0.49, "Si124": 1.87, "sum over the atoms from the gas": 0.5}, "gap_eV": {"r²SCAN+rVV10": 2.68, "HSE06-D3(BJ)": 3.31}, "dipole_e_Å": 0.82}, {"state": "the path's end", "is": "a minimum", "energy_eV": -2.45, "lengths_Å": {"Si124–C120": 1.88, "Si124–H123": 1.49, "C120–H123": 2.87}, "stiff_vibrations_per_cm": [1430, 2193, 2199, 2209, 2951, 2994], "bonded_neighbours_Å": {"C120": "H122 1.10, H121 1.10, C6 1.56, Si124 1.88", "H123": "Si124 1.49", "Si124": "H123 1.49, H125 1.49, H126 1.49, C120 1.88"}, "bader_charges_e": {"C120": -0.72, "H123": -0.7, "Si124": 2.79, "sum over the atoms from the gas": 1.38}, "gap_eV": {"r²SCAN+rVV10": 3.22, "HSE06-D3(BJ)": 3.8}, "dipole_e_Å": 0.94}]}, "structures": {"about": "Positions in Å of the reacting groups and the atoms that hold them, with the vacuum along +z. The slab is periodic in its plane, so two bonded atoms may be printed a cell apart. The minima and saddles are r²SCAN+rVV10's.", "the path's start": "C6 3.56 3.08 15.69; C120 3.50 3.08 17.21; H121 3.00 3.95 17.64; H122 3.04 2.18 17.65; H123 4.58 3.05 17.60; Si124 5.38 3.61 19.18; H125 4.98 5.06 18.94; H126 4.12 3.32 19.98", "the saddle": "C6 3.56 3.08 15.72; C120 3.38 3.07 17.22; H121 2.74 3.88 17.59; H122 3.04 2.12 17.64; H123 5.00 2.77 17.67; Si124 4.97 3.66 18.87; H125 4.77 5.09 18.51; H126 3.89 3.27 19.82", "the path's end": "C6 3.55 3.08 15.72; C120 3.40 3.03 17.27; H121 2.54 3.64 17.58; H122 3.12 2.01 17.59; H123 6.01 2.92 18.47; Si124 4.67 3.57 18.55; H125 4.88 5.05 18.55; H126 4.08 3.21 19.87"}, "notes_on_the_results": {"doubts": ["The single point of the arriving gas has a force of 0.24 eV/Å, where the run that made its structure had 0.01."]}, "run_times": ["relaxations with the learned potential PET-MAD and D3(BJ) (123 atoms): 24 s on 8 vCPUs (Intel Xeon).", "search for the step's paths with the learned potential PET-MAD and D3(BJ) (126 atoms): 1,344 s on 16 vCPUs (Intel Xeon).", "r²SCAN+rVV10 relaxation in our DFT code, with the learned potential PET-MAD choosing the steps, 4 runs (123 to 126 atoms): 39 to 94 s each on 16 vCPUs (AMD EPYC, Intel Xeon).", "r²SCAN+rVV10 single point in our DFT code, with a search for lower electronic states, 7 runs (123 to 126 atoms): 75 to 245 s each on 16 vCPUs (AMD EPYC, AMD EPYC 9755, Intel Xeon).", "r²SCAN+rVV10 relaxation of a molecule in our DFT code, with the learned potential PET-MAD choosing the steps (3 atoms): 16 s on 8 vCPUs (AMD EPYC).", "r²SCAN+rVV10 single point of a molecule in our DFT code, with a search for lower electronic states (3 atoms): 55 s on 8 vCPUs (AMD EPYC).", "r²SCAN+rVV10 search for saddles and their ends in our DFT code, with the learned potential PET-MAD choosing the steps (126 atoms): 534 s on 16 vCPUs (AMD EPYC).", "rev-vdW-DF2 single point of a molecule in our DFT code, with a search for lower electronic states (3 atoms): 14 s on 8 vCPUs (AMD EPYC).", "RPBE single point of a molecule in our DFT code, with a search for lower electronic states (3 atoms): 8 s on 8 vCPUs (AMD EPYC).", "HSE06-D3(BJ) single point of a molecule in our DFT code, with a search for lower electronic states (3 atoms): 20 s on 8 vCPUs (AMD EPYC).", "ωB97M-V single point of a molecule in our DFT code, with a search for lower electronic states (3 atoms): 45 s on 8 vCPUs (AMD EPYC).", "rev-vdW-DF2 single point in our DFT code, with a search for lower electronic states (123 atoms): 58 s on 16 vCPUs (AMD EPYC).", "RPBE single point in our DFT code, with a search for lower electronic states (123 atoms): 44 s on 16 vCPUs (AMD EPYC).", "HSE06-D3(BJ) single point in our DFT code, with a search for lower electronic states (123 atoms): 16 s on one H200.", "ωB97M-V single point in our DFT code, with a search for lower electronic states (123 atoms): 40 s on one H200.", "rev-vdW-DF2 single points on 3 structures in our DFT code, with a search for lower electronic states (126 atoms): 326 s on 16 vCPUs (AMD EPYC 9755).", "RPBE single points on 3 structures in our DFT code, with a search for lower electronic states (126 atoms): 142 s on 16 vCPUs (AMD EPYC).", "HSE06-D3(BJ) single points on 3 structures in our DFT code, with a search for lower electronic states (126 atoms): 1,308 s on 16 vCPUs (AMD EPYC).", "ωB97M-V single points on 3 structures in our DFT code, with a search for lower electronic states (126 atoms): 14,378 s on 16 vCPUs (Intel Xeon).", "r²SCAN+rVV10 force constants by finite differences in our DFT code, 4 runs (123 to 126 atoms): 195 to 759 s each on 16 vCPUs (AMD EPYC, Intel Xeon).", "r²SCAN+rVV10 force constants by finite differences in our DFT code (3 atoms): 43 s on 8 vCPUs (AMD EPYC).", "single points of a molecule or a capped cluster in HSE06-D3(BJ), ωB97M-V, r²SCAN+rVV10, in a triple-zeta basis, in our DFT code, 5 runs (3 to 11 atoms): 4 to 8 s each on 8 vCPUs (AMD EPYC, Intel Xeon).", "CCSD(T) of a molecule or a capped cluster in a triple-zeta basis, with MP2 in a quadruple-zeta one, in our DFT code, 5 runs (3 to 11 atoms): 5 to 22 s each on 8 vCPUs (AMD EPYC, Intel Xeon)."]}